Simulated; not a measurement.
{"formula": "C32H28F6N8O4Zn", "space_group": "P-1", "property": "orbital make-up of the electronic states", "method": {"name": "r²SCAN+rVV10, with Löwdin's projections of the states", "program": "our DFT code", "known_error": "In our tests on 61 crystals, our DFT code and VASP agreed within 0.05 eV on a centre and 1 point on a share nine times in ten, but another choice of orbitals often changes a share by 10 to 60% of itself, and typically moves a centre by 0.1 eV, or by 0.3 for an early metal's d and 0.7 for a metal's p."}, "notes": ["Our DFT code projects the states on free atoms' orbitals, made orthogonal by Löwdin's method, and our own script averages over energy, so counts and shares are approximate.", "A shell's centre is the mean energy of the middle 80% of its filled states, over all its element's atoms, and its marks are the means around their 10% and 90% points. Its count includes its share of the bonds, so a formally empty shell has one too.", "What a shell has below the lowest energy that is counted, as in the 2s bands of N, O and F, is left out, so its count can be short.", "In our tests against measurement (in arXiv:1505.05245 and arXiv:2007.11150), r²SCAN put the d states of Zn and Cd 1.6 to 3.2 eV too high.", "Energies are from the valence-band top, and states are counted down to −12 eV, or −17 for Zn 3d. A shell may have gaps between its marks, so its centre is a mean and needn't be a level. Weight in a distant band can pull a mark far out, and the centre too.", "The shares of the highest filled and the lowest empty state are means over any states that are degenerate with them. Those within 0.3 eV can differ, since a flatter band nearby can outweigh that state.", "The rest of the states lies in shells that aren't named, such as most elements' outer s, or in no orbital, as between the atoms. Most metals' empty p shells aren't projected on, so their neighbours' counts and shares take in part of that weight.", "The remaining notes are on the crystal's structure and ground state.", "The gap in r²SCAN+rVV10 is typically 20 to 30% too narrow, by our tests."], "structure": {"cell": {"a": 8.549, "b": 9.189, "c": 11.257, "alpha": 83.12, "beta": 69.02, "gamma": 68.01}, "sites": [["Zn", "1a", 0, 0, 0], ["C", "2i", 0.0108, 0.3094, 0.3957], ["C", "2i", 0.018, 0.184, 0.2063], ["C", "2i", 0.0958, 0.6302, 0.0623], ["C", "2i", 0.1036, 0.9067, 0.608], ["C", "2i", 0.1063, 0.9844, 0.703], ["C", "2i", 0.1611, 0.5715, 0.5238], ["C", "2i", 0.2204, 0.5133, 0.103], ["C", "2i", 0.2278, 0.5923, 0.3933], ["C", "2i", 0.2574, 0.4424, 0.58], ["C", "2i", 0.2694, 0.7339, 0.0894], ["C", "2i", 0.3583, 0.0917, 0.8795], ["C", "2i", 0.3898, 0.4853, 0.3182], ["C", "2i", 0.4188, 0.3354, 0.5053], ["C", "2i", 0.4676, 0.5081, 0.1774], ["C", "2i", 0.4843, 0.3565, 0.3749], ["C", "2i", 0.4674, 0.9915, 0.2329], ["O", "2i", 0.2606, 0.0107, 0.9149], ["O", "2i", 0.3383, 0.2202, 0.9177], ["N", "2i", 0.0232, 0.8004, 0.6673], ["N", "2i", 0.0306, 0.9262, 0.8184], ["N", "2i", 0.1283, 0.7673, 0.0537], ["N", "2i", 0.3292, 0.5814, 0.12], ["H", "2i", -0.0159, 0.6263, 0.0408], ["H", "2i", 0.0897, 0.3663, 0.3213], ["H", "2i", 0.0926, 0.2423, 0.4532], ["H", "2i", 0.0885, 0.2484, 0.1352], ["H", "2i", 0.1535, 0.914, 0.5058], ["H", "2i", 0.1597, 0.0755, 0.6963], ["H", "2i", 0.1518, 0.6929, 0.35], ["H", "2i", 0.2058, 0.4259, 0.682], ["H", "2i", 0.2498, 0.3889, 0.1131], ["H", "2i", 0.3329, 0.814, 0.0929], ["H", "2i", 0.3913, 0.7288, 0.6836], ["H", "2i", 0.444, 0.6053, 0.8694], ["H", "2i", 0.4936, 0.2346, 0.5482], ["H", "2i", 0.4539, 0.4159, 0.8416], ["F", "2i", 0.3475, 0.9185, 0.2678], ["F", "2i", 0.3829, 0.1398, 0.2031], ["F", "2i", 0.4954, 0.999, 0.662]], "relaxed_in": "r²SCAN+rVV10", "starting_structure": "a measured one from the Crystallography Open Database"}, "values": {"filled_shells": {"Zn 3d": {"electrons_per_atom": 10.0, "centre_eV": -3.67, "lower_mark_eV": -4.8, "upper_mark_eV": -1.6}, "C 2p": {"electrons_per_atom": 2.6, "centre_eV": -4.73, "lower_mark_eV": -9.4, "upper_mark_eV": -0.4}, "O 2p": {"electrons_per_atom": 4.7, "centre_eV": -2.67, "lower_mark_eV": -6.5, "upper_mark_eV": -0.4}, "N 2p": {"electrons_per_atom": 3.4, "centre_eV": -4.47, "lower_mark_eV": -9.5, "upper_mark_eV": -0.9}, "H 1s": {"electrons_per_atom": 0.7, "centre_eV": -5.73, "lower_mark_eV": -9.4, "upper_mark_eV": -3.0}, "F 2p": {"electrons_per_atom": 5.1, "centre_eV": -5.9, "lower_mark_eV": -9.4, "upper_mark_eV": -4.2}}, "shares_within_0.3_eV_of_the_valence_band_top_percent": {"C 2p": 69, "N 2p": 14, "O 2p": 7, "Zn 3d": 5, "H 1s": 1, "F 2p": 1, "the rest": 4}, "shares_within_0.3_eV_of_the_conduction_band_bottom_percent": {"C 2p": 85, "H 1s": 3, "N 2p": 3, "the rest": 8}, "shares_of_the_highest_filled_state_percent": {"C 2p": 69, "N 2p": 14, "O 2p": 7, "Zn 3d": 4, "H 1s": 1, "the rest": 4}, "shares_of_the_lowest_empty_state_percent": {"C 2p": 83, "H 1s": 5, "N 2p": 4, "the rest": 8}}, "ground_state": {"method": "r²SCAN+rVV10", "program": "our DFT code", "energy_above_hull_meV_per_atom": 280, "magnetic_order": "none"}, "run_times": {"this_property": ["Our DFT code, r²SCAN+rVV10 single point with density of states (79 atoms, 36 k-points, 336-point k-mesh for the density of states): 5.8 min on 16 vCPUs (AMD EPYC)."]}}